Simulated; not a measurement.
{"defect": "interstitial H", "place": "8.8 Å into the GaAs from interface 1, the upper As-terminated (001) face of GaAs under Al₂O₃", "stack": "Al₂O₃ on As-terminated GaAs(001)", "series": ["interstitial H in a stack of Al₂O₃ on As-terminated GaAs(001), by its depth at interface 2, the lower As-terminated (001) face of GaAs under Al₂O₃"], "model": "The clean cell has 242 atoms and is 11.3 × 11.3 Å in the plane. It repeats 19 Å of GaAs and 12 Å of amorphous Al₂O₃, with no vacuum. The cell is a periodic stack of 19 Å of GaAs(001), at its own r²SCAN lattice in the plane, and 12 Å of amorphous Al₂O₃, of about 3.1 g/cm³. The channel's two faces have 12 As–Al and 4 As–H bonds, and 4 As–As between their own atoms. The film has just enough oxygen to close every shell. The learned potentials NEP89 and PET-MAD melted the film and cooled it over about 110 ps, with restraints that kept the faces' chosen bonds, the layers and a small dipole, and kept it from crystallising. It was chosen from several such quenches for a clean gap and a weak field in the channel, in r²SCAN. r²SCAN made and undid 24 defects in it, to let it settle, and relaxed its atoms and its period. A real interface has many local structures, and this is only one model. Its faces' As was allowed to bond to the film's metal but not to O, which sets a large dipole. Eight As atoms there are threefold. In HSE06 the film's bands, and probably its defects' levels with them, lie 1.0 eV lower against the channel than on a cation-terminated (001) face, and the barrier for electrons is 0.4 eV in place of 1.4. Measured barriers are nearer the latter.", "method": "Plane-wave PAW DFT in our DFT code, with waves that fade out about a cutoff of 510 eV and end at 561, the one k-point (¼, ¼, ¼) and 0.01 eV of Gaussian smearing. The meta-GGA r²SCAN and the screened hybrid HSE06 each relaxed all the atoms, at a fixed lattice. The learned potential PET-MAD, which knows no charge, relaxed 74 starts near this site and proposed 32 forms. Rough neutral single points, and then the relaxed states' orbitals, suggested which charges could be stable with the Fermi level between about -0.3 and 1.5 eV on HSE06's scale below. No charge past ±4 was tried, nor past ±2 in a cell that differs from the clean one only by an O atom or an added H. r²SCAN relaxed the likeliest forms, and some that were built by rule, with the charge +1, 0 or −1. In each charge that it held, it also relaxed any new form among the lowest two that another learned potential found from those forms and 32 or more distortions. That search had two rounds, whose starts and forms are counted together, repeats included. The second had more and other distortions, and handed up to twice as many forms to r²SCAN. HSE06 relaxed the lowest of them and further starts, with the charge +1, 0 or −1. Each charge's lowest state was then solved again, in every functional, with a free spin and a search for lower electronic states. A charge counts only if it stays at the defect. Its periodic images are removed by this study's own solution of Komsa and Pasquarello's model, with a Gaussian charge and a fitted dipole between layers of calculated permittivity, lined up at the far atoms. As a check, HSE06 relaxed each state again in a cell of twice the area, without that search. A layer's band edges are calculated apart, in the same functional on a k-mesh, and lined up by the potential at its inner atoms. They are the bulk material's, and lack a thin layer's confinement, though a monolayer's are those of the lone sheet. A crystal's have r²SCAN's shift from spin–orbit coupling, which nothing else has, and a glass's lie in the tails of its bands. No energy has vibrations or temperature.", "known_errors": "Against 10 measured levels of dangling bonds at Si and SiC under SiO₂, HSE06 was 0.58 eV off on average (28% of the gap). That failed our check, as it did no better between like cases than predicting no change. On Si its +1/0 levels were on average 0.31 eV too low (28%), and its 0/−1 levels 0.13 eV too high (12%). On SiC those of a C adatom over a second-layer C, which may not be the measured centre, were 2.01 eV too high (62%). Against 46 measured levels of main-group defects in bulk crystals, placed in the middle of such stacks' channels, HSE06 gave a value for 43, and was 0.13 eV off on average (7% of the gap). That missed our marks, but beat predicting no change between like cases. Against 24 measured levels of transition metals placed likewise, HSE06 was 0.18 eV off on average (13% of the gap). That passed our check. Against 9 measured levels in insulators, which are less surely assigned, HSE06 gave a value for 7, and was 0.54 eV off on average (8% of the insulator's calculated gap), mostly too low. That missed our marks, but beat predicting no change between like cases. Against 36 measured valence offsets at insulators, HSE06 was 0.73 eV off on average (36% of their size), mostly too low. That missed our marks, but beat predicting no change between like cases. HSE06's isotropic hyperfine couplings were a median of 22% from 9 measured ones. That missed our marks, but beat predicting no change between like cases. This stack's HSE06 barrier for holes from GaAs into amorphous Al₂O₃, as a mean over its interfaces, is 1.01 eV (36%) over the median of 3 laboratories' measurements, which span 0.7 eV. This stack's HSE06 barrier for electrons from the valence edge of GaAs into amorphous Al₂O₃, as a mean over its interfaces, is 1.87 eV (54%) under the median of 2 laboratories' measurements. A 4×4 k-mesh moved r²SCAN's formation energies of seven defects by up to 0.03 eV (about 1%) in a stack on Si that is 12 Å wide, and a Si vacancy's by 0.18 eV (about 5%) in one of 11 Å. The search for forms had one round unless the method says two, and it can miss a lower one, above all in a glass. After one round, a harder search put some charge over 0.1 eV lower in r²SCAN in 18 of 70 random defects, by 0.55 eV on average (19% of those formation energies) and up to 1.3. After two, a third round did so in 8 of 50 others, by 0.47 eV on average (23% of those formation energies) and up to 1.0. A state with fewer than two unpaired electrons had our DFT code's light search for lower electronic states, and its standard one lowered none of 180 such states. In 139 defects, VASP's r²SCAN levels on the same structures differed by 0.02 eV on average (0.8% of the first layer's HSE06 gap).", "conventions": "Edges, levels and orbitals count from each functional's own valence edge of GaAs, where that layer comes nearest to the defect. A formation energy has the Fermi level there, and exchanges atoms with H₂ molecules. Atoms keep their numbers in the clean stack. The near atoms' places count from the defect's centre, with z across the layers. Each is at its periodic image nearest that, so a bond may cross the cell's edge. An IAO charge is an atom's charge in our DFT code's intrinsic atomic orbitals. A distortion includes any shift of whole layers against each other, which so small a cell can exaggerate.", "band_edges_eV": {"HSE06": {"GaAs": {"valence": 0.0, "conduction": 1.25}, "amorphous Al₂O₃": {"valence": -3.92, "conduction": 1.52}}, "HISS": {"GaAs": {"valence": 0.0, "conduction": 1.62}, "amorphous Al₂O₃": {"valence": -4.51, "conduction": 2.0}}, "TASK": {"GaAs": {"valence": 0.0, "conduction": 1.56}, "amorphous Al₂O₃": {"valence": -3.64, "conduction": 2.48}}, "r²SCAN": {"GaAs": {"valence": 0.0, "conduction": 0.85}, "amorphous Al₂O₃": {"valence": -3.3, "conduction": 1.08}}, "G₀W₀ from HSE06, in the bulk crystal, on HSE06's scale, with no like correction to the defect's levels": {"known_error": "G₀W₀'s edges aren't shown to be better than the hybrids'. It has no vertex terms or vibrations, its gap of Si is 1.41 eV, or 26% over the 1.12 measured at room temperature, and a start from r²SCAN made seven crystals' gaps 6 to 15% narrower.", "GaAs": {"valence": -0.58, "conduction": 0.91}}}, "lowest held charges as the Fermi level rises through the gap of GaAs": {"HSE06": ["+1", "−1"], "HISS": ["+1", "−1"], "TASK": ["+1", "−1"], "r²SCAN": ["+1", "−1"]}, "charge_transition_levels": [{"charges": "+1/0", "eV": {"HSE06": 1.24, "HISS": 1.45, "TASK": 1.21, "r²SCAN": 0.94}, "against GaAs": {"in the gap": ["HSE06", "HISS", "TASK"], "over the conduction edge": ["r²SCAN"]}, "in_HSE06": {"both_charges_can_be_the_lowest": false, "mass_weighted_distortion_angstrom_root_u": 9.6, "note": "The two charges differ in their bonds, so the distortion and any relaxation energy include that rebonding, which may have a barrier.", "from the edges of GaAs, eV": {"over_valence": 1.24, "under_conduction": 0.01}, "from the edges of amorphous Al₂O₃, eV": {"over_valence": 5.16, "under_conduction": 0.28}, "at the fixed atoms of charge 0": {"vertical_level_eV": 0.85, "relaxation_energy_eV": 0.39}, "eV in a cell of twice the area": 1.3}}, {"charges": "+1/−1", "eV": {"HSE06": 0.79, "HISS": 1.02, "TASK": 0.72, "r²SCAN": 0.57}, "against GaAs": {"in the gap": ["HSE06", "HISS", "TASK", "r²SCAN"]}, "in_HSE06": {"both_charges_can_be_the_lowest": true, "mass_weighted_distortion_angstrom_root_u": 10.1, "note": "The two charges differ in their bonds, so the distortion and any relaxation energy include that rebonding, which may have a barrier.", "from the edges of GaAs, eV": {"over_valence": 0.79, "under_conduction": 0.46}, "from the edges of amorphous Al₂O₃, eV": {"over_valence": 4.71, "under_conduction": 0.73}, "eV in a cell of twice the area": 0.8}}, {"charges": "0/−1", "eV": {"HSE06": 0.34, "HISS": 0.59, "TASK": 0.24, "r²SCAN": 0.2}, "against GaAs": {"in the gap": ["HSE06", "HISS", "TASK", "r²SCAN"]}, "in_HSE06": {"both_charges_can_be_the_lowest": false, "mass_weighted_distortion_angstrom_root_u": 9.5, "note": "The two charges differ in their bonds, so the distortion and any relaxation energy include that rebonding, which may have a barrier.", "from the edges of GaAs, eV": {"over_valence": 0.34, "under_conduction": 0.91}, "from the edges of amorphous Al₂O₃, eV": {"over_valence": 4.26, "under_conduction": 1.18}, "eV in a cell of twice the area": 0.3}}], "U = E(q+1) + E(q−1) − 2E(q), in eV, by q": {"0": {"HSE06": -0.9, "HISS": -0.86, "TASK": -0.97, "r²SCAN": -0.75}}, "charge_states": [{"charge": "+1", "formation_energy_eV": {"HSE06": 0.78, "HISS": 0.62, "r²SCAN": 0.97}, "in_HSE06": {"net_spin_moment_mu_B": 0, "atoms": [{"atom": "H243", "bonds_angstrom": {"As55": 1.526, "Ga61": 1.907}, "bond_angles_degrees": [173.6], "iao_charge": -0.05}, {"atom": "As55", "bonds_angstrom": {"H243": 1.526, "Ga47": 2.465, "Ga46": 2.476, "Ga64": 2.478}, "bond_angles_degrees": [99.7, 102.8, 102.9, 115.7, 116.0, 116.1], "iao_charge": 0.1, "iao_charge_in_the_clean_stack": -0.08}, {"atom": "Ga61", "bonds_angstrom": {"H243": 1.907, "As68": 2.402, "As69": 2.405, "As50": 2.408}, "bond_angles_degrees": [94.5, 95.3, 101.4, 116.9, 117.9, 120.6], "iao_charge": 0.2, "iao_charge_in_the_clean_stack": 0.08}], "new_bonds_angstrom": {"As55–H243": 1.53, "Ga61–H243": 1.91}, "broken_bonds_angstrom": {"As55–Ga61": 3.43}, "largest_move_of_a_host_atom_angstrom": {"within 5 Å": 0.58, "beyond": 0.09}, "included_correction_for_periodic_images_eV": 0.05, "near_atoms_angstrom": {"As50": [-0.8, 0.66, -0.65], "Ga61": [0.36, -0.45, 1.14], "H243": [1.35, -1.6, -0.01], "Ga45": [0.65, 2.07, -2.06], "Ga42": [-2.2, -0.86, -2.01], "Ga58": [-2.23, 2.05, 0.82], "As69": [2.12, 0.66, 2.34], "As68": [-0.82, -2.23, 2.26], "As55": [2.28, -2.46, -0.86], "As53": [2.04, 3.44, -0.59], "As37": [2.06, 0.65, -3.48], "Ga62": [3.46, 2.03, 0.81], "As66": [-0.78, 3.48, 2.22], "As36": [-0.78, -2.25, -3.46], "Ga46": [3.56, -0.77, -2.15], "As65": [-3.62, 0.56, 2.2], "Ga47": [0.61, -3.75, -2.13], "Ga64": [3.56, -3.73, 0.84]}}, "change of HSE06's formation energy in a cell of twice the area, eV": 0.02, "higher_forms_without_the_electronic_search": {"r²SCAN": [{"eV_higher": 0.06, "net_spin_moment_mu_B": 0, "new_bonds_angstrom": {"As37–H243": 1.54, "Ga45–H243": 1.85}, "broken_bonds_angstrom": {"As37–Ga45": 3.34}}, {"eV_higher": 0.48, "net_spin_moment_mu_B": 0, "new_bonds_angstrom": {"As50–H243": 1.51}, "broken_bonds_angstrom": {"As50–Ga58": 3.08}}]}}, {"charge": "0", "formation_energy_eV": {"HSE06": 2.02, "HISS": 2.07, "r²SCAN": 1.92}, "in_HSE06": {"net_spin_moment_mu_B": 1, "atoms": [{"atom": "H243", "bonds_angstrom": {"Ga61": 1.671, "As50": 1.706}, "bond_angles_degrees": [172.7], "iao_charge": -0.07}, {"atom": "As50", "bonds_angstrom": {"H243": 1.706, "Ga58": 2.421, "Ga45": 2.426, "Ga42": 2.428}, "bond_angles_degrees": [95.5, 99.5, 100.4, 117.0, 117.7, 118.8], "iao_charge": -0.01, "iao_charge_in_the_clean_stack": -0.08}, {"atom": "Ga61", "bonds_angstrom": {"H243": 1.671, "As68": 2.429, "As55": 2.43, "As69": 2.433}, "bond_angles_degrees": [100.9, 104.0, 105.5, 113.8, 113.9, 116.6], "iao_charge": 0.07, "iao_charge_in_the_clean_stack": 0.08}], "new_bonds_angstrom": {"As50–H243": 1.71, "Ga61–H243": 1.67}, "broken_bonds_angstrom": {"As50–Ga61": 3.37}, "largest_move_of_a_host_atom_angstrom": {"within 5 Å": 0.56, "beyond": 0.11}, "hirshfeld_spins": {"As50": 0.33, "Ga61": 0.18, "H243": 0.05}, "hyperfine_couplings_MHz": [{"atom": "Ga61", "isotope": "Ga-69", "isotropic": 1059.5, "principal_values": [996.4, 997.1, 1185.0]}, {"atom": "As50", "isotope": "As-75", "isotropic": 314.0, "principal_values": [190.4, 190.9, 560.6]}, {"atom": "As55", "isotope": "As-75", "isotropic": 85.4, "principal_values": [77.9, 80.7, 97.7]}, {"atom": "As69", "isotope": "As-75", "isotropic": 44.7, "principal_values": [34.3, 36.6, 63.3]}], "localised_orbitals": [{"eV": 0.9, "spin": "up", "filling": 1.0, "share_on_the_near_atoms": 0.69, "largest_shares": {"As50": 0.26, "H243": 0.15, "Ga61": 0.12}}], "included_correction_for_periodic_images_eV": 0.0, "near_atoms_angstrom": {"H243": [0.0, 0.0, 0.0], "Ga61": [0.89, -0.99, 1.01], "As50": [-1.09, 0.92, -0.94], "Ga45": [0.63, 2.15, -2.14], "Ga58": [-2.27, 2.08, 0.83], "As55": [2.13, -2.31, -0.61], "Ga42": [-2.28, -0.85, -2.09], "As69": [2.18, 0.57, 2.37], "As68": [-0.74, -2.27, 2.27], "As53": [2.04, 3.4, -0.58], "As37": [2.05, 0.64, -3.45], "Ga62": [3.47, 1.99, 0.84], "Ga46": [3.48, -0.82, -2.04], "As66": [-0.75, 3.44, 2.23], "As36": [-0.78, -2.25, -3.44], "Ga47": [0.65, -3.67, -2.02], "As65": [-3.59, 0.53, 2.2]}}, "change of HSE06's formation energy in a cell of twice the area, eV": 0.07, "higher_forms_without_the_electronic_search": {"HSE06": [{"eV_higher": 0.07, "net_spin_moment_mu_B": 1, "new_bonds_angstrom": {"As50–H243": 1.62}}, {"eV_higher": 0.18, "net_spin_moment_mu_B": 1, "new_bonds_angstrom": {"Ga61–H243": 1.85}}], "r²SCAN": [{"eV_higher": 0.12, "net_spin_moment_mu_B": 1, "new_bonds_angstrom": {"As50–H243": 1.61}}, {"eV_higher": 0.2, "net_spin_moment_mu_B": 1, "new_bonds_angstrom": {"Ga61–H243": 1.78}}]}}, {"charge": "−1", "formation_energy_eV": {"HSE06": 2.36, "HISS": 2.67, "r²SCAN": 2.11}, "in_HSE06": {"net_spin_moment_mu_B": 0, "atoms": [{"atom": "H243", "bonds_angstrom": {"Ga61": 1.666}, "iao_charge": -0.19}, {"atom": "Ga61", "bonds_angstrom": {"H243": 1.666, "As50": 2.444, "As55": 2.45, "As69": 2.455}, "bond_angles_degrees": [86.3, 86.8, 88.2, 119.2, 119.5, 120.5], "iao_charge": 0.08, "iao_charge_in_the_clean_stack": 0.08}, {"atom": "As68", "bonds_angstrom": {"Ga79": 2.428, "Ga74": 2.446, "Ga60": 2.448}, "bond_angles_degrees": [102.9, 103.5, 103.6], "iao_charge": -0.14, "iao_charge_in_the_clean_stack": -0.08}], "new_bonds_angstrom": {"Ga61–H243": 1.67}, "broken_bonds_angstrom": {"Ga61–As68": 2.85}, "largest_move_of_a_host_atom_angstrom": {"within 5 Å": 0.64, "beyond": 0.11}, "included_correction_for_periodic_images_eV": 0.04, "near_atoms_angstrom": {"Ga61": [1.04, -0.44, 0.44], "As50": [-0.87, 0.64, -0.65], "H243": [2.01, 0.51, -0.54], "Ga45": [0.61, 2.02, -2.01], "As68": [-0.62, -2.07, 2.08], "Ga58": [-2.23, 2.0, 0.84], "Ga42": [-2.23, -0.86, -2.0], "As55": [2.11, -2.36, -0.65], "As69": [2.12, 0.61, 2.38], "As53": [2.03, 3.41, -0.57], "As37": [2.05, 0.63, -3.44], "Ga62": [3.45, 1.98, 0.85], "Ga46": [3.46, -0.84, -2.01], "As66": [-0.77, 3.44, 2.23], "As36": [-0.78, -2.27, -3.43], "Ga74": [-2.1, -0.87, 3.61], "As65": [-3.61, 0.53, 2.23], "Ga47": [0.64, -3.71, -2.03], "Ga60": [-2.12, -3.61, 0.91], "Ga79": [0.64, -3.55, 3.54]}}, "change of HSE06's formation energy in a cell of twice the area, eV": 0.04, "higher_forms_without_the_electronic_search": {"r²SCAN": [{"eV_higher": 0.09, "net_spin_moment_mu_B": 0, "new_bonds_angstrom": {"Ga45–H243": 1.65}, "broken_bonds_angstrom": {"As34–Ga45": 3.01}}, {"eV_higher": 0.79, "net_spin_moment_mu_B": 0, "new_bonds_angstrom": {"As50–H243": 1.69}}, {"eV_higher": 1.0, "net_spin_moment_mu_B": 0, "new_bonds_angstrom": {"Ga61–H243": 1.54}, "broken_bonds_angstrom": {"As50–Ga61": 3.74}}]}}], "agreement_of_the_functionals": {"formation_energies_of_one_sign": "3 of 3"}, "run_times": ["r²SCAN relaxation in our DFT code, 31 runs (242 to 243 atoms): 146 to 1,758 s each on 16 vCPUs (AMD EPYC, AMD EPYC 9755, Intel Xeon, Intel Xeon 6975P-C).", "search of the defect's forms with the learned potential PET-MAD, 2 runs (243 atoms): 404 to 437 s each on 16 vCPUs (AMD EPYC).", "r²SCAN single point with a search for lower states in our DFT code, 5 runs (242 to 243 atoms): 100 to 234 s each on 32 vCPUs (AMD EPYC).", "r²SCAN rough single points on the proposed forms in our DFT code, 4 runs (243 atoms): 192 to 351 s each on 16 vCPUs (AMD EPYC, Intel Xeon).", "relaxations with a learned potential, and not DFT, 6 runs (243 atoms): 5 to 11 s each on one shared H100.", "HSE06 relaxation in our DFT code, 2 runs (242 to 484 atoms): 32 to 51 s each on one H200.", "HSE06 single point with a search for lower states in our DFT code (242 atoms): 48 s on one H200.", "HSE06 relaxation in our DFT code, 7 runs (243 atoms): 240 to 3,289 s each on 32 vCPUs (AMD EPYC, Intel Xeon).", "HSE06 single point with a search for lower states in our DFT code, 3 runs (243 atoms): 1,058 to 1,733 s each on 32 vCPUs (AMD EPYC, Intel Xeon).", "HISS single point with a search for lower states in our DFT code, 3 runs (243 atoms): 62 to 79 s each on one H100.", "HISS single point with a search for lower states in our DFT code (242 atoms): 74 s on one H200.", "TASK single point with a search for lower states in our DFT code, 3 runs (243 atoms): 14 to 20 s each on one H100.", "TASK single point with a search for lower states in our DFT code (242 atoms): 99 s on 32 vCPUs (AMD EPYC).", "HSE06 single point with a search for lower states in our DFT code (243 atoms): 46 s on one H100.", "HSE06 relaxation in our DFT code, 3 runs (485 atoms): 47 to 109 s each on one H100."]}